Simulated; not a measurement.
{"formula": "CoIr7", "space_group": "Fm-3m", "property": "vacancy", "of": {"defect": "Ir vacancy", "site": ["Ir", "24d", 0, 0.25, 0.25], "charge": 0}, "method": {"name": "r²SCAN supercell, relaxed in a fixed cell", "program": "dft", "known_error": "In 25 pure metals the vacancy's energy was 0.3 eV from the measured one on average and up to 1.1 eV off; no alloy or metallic compound was checked, and of magnetic compounds only two oxides, whose O vacancies were 0.3 and 0.9 eV too high."}, "notes": ["It is in a ferromagnetic supercell of 48 atoms that repeats every 9.4 Å.", "An element's sites are numbered in the order in which the structure lists them.", "The values leave out spin–orbit coupling.", "The remaining notes are on the crystal's structure and ground state.", "r²SCAN puts the magnetic metals Cr, Fe and Co too low in energy beside many of their compounds, so one that has been made can seem unstable, most of all where that element is among its competing phases.", "r²SCAN can give a metal moments that are too large, or that the real one lacks, and can choose the wrong order."], "caution": "Some of these results are doubtful; see the notes after them.", "structure": {"cell": {"a": 7.643}, "sites": [["Co", "4a", 0, 0, 0], ["Ir", "4b", 0.5, 0.5, 0.5], ["Ir", "24d", 0, 0.25, 0.25]], "relaxed_in": "r²SCAN", "starting_structure": "a calculated one from the Alexandria database"}, "values": {"formation_energy_with_its_atom_put_in_its_element_eV": 2.11, "the_same_with_no_atom_moved_eV": 2.2, "element_as": "fcc Ir (space group Fm-3m)", "change_of_net_moment_muB": 0.3}, "ground_state": {"method": "r²SCAN", "program": "dft", "energy_above_hull_meV_per_atom": 1, "magnetic_order": "ferromagnetic", "kind_of_order_is_decided_in_this_method": false}, "notes_on_the_results": {"notes": ["Of the sites that DFT relaxed, the cheapest is Ir2.", "Relaxing moves the nearest atoms: 2 Co by 0.05 Å inwards; 10 Ir by 0.02 Å inwards.", "A learned potential (PET-OMat) gave DFT its first guesses, and found no other low minimum by pushing the atoms around this vacancy. Also relaxed: Ir1, 0.50 eV higher (its largest move is Ir's 0.04 Å). That comparison is only on the relaxation's coarser k-points.", "The crystal lies above a mixture that has elemental Ir, so Ir's chemical potential in it may be above the element's, which would raise the energy by as much.", "The remaining notes are on the crystal's structure and ground state.", "The magnetic order is undecided, since the lowest states are too close to rank with confidence."]}, "run_times": {"this_property": ["The learned potential PET-OMat, relaxations of a supercell with a vacancy (47 atoms, 2 defect positions): 15 s on 16 vCPUs (AMD EPYC).", "r²SCAN relaxation in a fixed cell, 3 runs (3×3×3 k-mesh, spin-polarised): from 66 s (48 atoms, 4 steps) to 98 s (47 atoms, 4 steps) on 16 vCPUs (Intel Xeon), summing to 4.1 min.", "r²SCAN single point, 3 runs (spin-polarised): from 24 s (8 atoms, 162 k-points) to 3.3 min (8 atoms, 1,296 k-points) on 4 vCPUs (Intel Xeon), summing to 6.2 min.", "r²SCAN single point, 2 runs (47 atoms, spin-polarised): 98 s (3×3×3 k-mesh) and 8.2 min (6×6×6 k-mesh) on 16 vCPUs (Intel Xeon).", "Together these used 4.2 vCPU-hours.", "Its runs, timed or not, include those on the perfect crystal, but not any shared ones behind its element's energy."]}}